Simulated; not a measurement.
{"formula": "BiCu3S3", "space_group": "P2_12_12_1", "property": "each d shell's own U and V, and the gap and moments with them", "method": {"name": "linear response for U and V in r²SCAN, starting from the crystal as relaxed in r²SCAN", "program": "dft", "settings": {"element": "Cu"}, "run_in": "r²SCAN+U+V", "as_run": ["Linear response in the DFT code, in r²SCAN, gives this crystal no U. Cu has a full d shell, with every orbital at least 96% filled, and a full shell barely responds to a shift of its levels, so that a U from it would mean nothing."], "in_general": "U, the repulsion within a d shell, and V, that with the ligands' p shells, come from their occupations' response to shifted levels, self-consistently in r²SCAN, on the ground state's structure and magnetic order. A U belongs to its functional and orbitals, here the 2+ ions'. Gaps missed measured ones by 0.4 eV on average in chlorides, bromides and chalcogenides, and 1 in oxides. MnF₂'s is over 3 eV too narrow. The DFT code calculates the states, their responses and each U and V. Our own scripts take means, gaps and orbitals' shares from its outputs, and the middle of any V that it gives only as a range."}, "values": {"mean_U_by_linear_response_in_r²SCAN_in_eV": null, "mean_V_to_the_ligands_by_linear_response_in_r²SCAN_in_eV": null, "band_gap_by_r²SCAN+U+V_in_eV": null, "band_gap_by_r²SCAN+U_with_its_own_U_and_no_V_in_eV": null, "largest_moment_of_an_atom_by_r²SCAN+U+V_in_μB": null}, "structure": {"cell": {"a": 6.659, "b": 7.73, "c": 10.46}, "sites": [["Bi", "4a", 0.1232, 0.1961, 0.263], ["Cu", "4a", 0.0256, 0.5599, 0.5417], ["Cu", "4a", 0.0645, 0.1734, 0.5962], ["Cu", "4a", 0.1282, 0.3637, 0.9145], ["S", "4a", 0.0932, 0.8088, 0.4271], ["S", "4a", 0.1019, 0.8271, 0.0585], ["S", "4a", 0.118, 0.5514, 0.7491]], "relaxed_in": "r²SCAN", "starting_structure": "a measured one from the Crystallography Open Database"}, "notes_on_the_results": {"notes": ["Linear response in the DFT code, in r²SCAN, gives this crystal no U. Cu has a full d shell, with every orbital at least 96% filled, and a full shell barely responds to a shift of its levels, so that a U from it would mean nothing."]}, "run_times": {"this_calculation": ["r²SCAN+U+V ground state (28 atoms, 2×2×2 k-mesh): 15 s on 60 vCPUs (AMD EPYC)."]}}